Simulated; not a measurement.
{"formula": "Ba7At2Cl12", "space_group": "P-6", "property": "electric field gradients and quadrupole couplings", "method": {"name": "r²SCAN+rVV10", "program": "dft", "known_error": "In our tests on 74 crystals, 83 quadrupole couplings of various elements lay typically 10% from the measured ones, and within 25% four times in five, though small ones can be far off."}, "notes": ["The gradients are for atoms at rest. Vzz is the tensor's principal value of largest size. A coupling is the size of eQVzz/h, for the isotope's tabulated quadrupole moment Q (Stone, IAEA, INDC(NDS)-0833, 2021). A site's number counts its element's sites in the structure's order.", "Spin–orbit coupling is left out, which can move the gradients at and beside At. In our tests it moved some heavy elements' by next to nothing, and Bi's in Bi₂Se₃ by over half.", "We haven't compared a gradient at At1 and At2 with measurement, so the known error doesn't cover it.", "The remaining notes are on the crystal's structure and ground state.", "Nearly all the compounds of At from which the hull is built are copies of like elements' compounds, so a missing competing phase is likelier than usual.", "Spin–orbit coupling, left out unless a result names it, is strong in At. In our r²SCAN tests it raised four astatides' formation energies by 0.2 eV per At atom, lowered KAtF₄'s by as much, and narrowed the astatides' gaps by up to 0.9 eV.", "The gap of a halide in r²SCAN+rVV10 is typically 25 to 35% too narrow, by our tests.", "With spin–orbit coupling a gap in r²SCAN+rVV10 is usually too narrow, so it needn't be nearer the real one than the gap without."], "values": {"sites": {"Ba1": {"Vzz_1e21_V_per_m2": 7.23, "asymmetry": 0.0, "isotope": "137Ba", "quadrupole_coupling_size_MHz": 41.3, "highest_NQR_line_MHz": 20.6}, "Ba2": {"Vzz_1e21_V_per_m2": -6.02, "asymmetry": 0.2, "isotope": "137Ba", "quadrupole_coupling_size_MHz": 34.4, "highest_NQR_line_MHz": 17.3}, "Ba3": {"Vzz_1e21_V_per_m2": 5.6, "asymmetry": 0.65, "isotope": "137Ba", "quadrupole_coupling_size_MHz": 32.0, "highest_NQR_line_MHz": 17.1}, "At1": {"Vzz_1e21_V_per_m2": 10.9, "asymmetry": 0.0}, "At2": {"Vzz_1e21_V_per_m2": 5.88, "asymmetry": 0.0}, "Cl1": {"Vzz_1e21_V_per_m2": 1.78, "asymmetry": 0.09, "Vzz_axis": "at right angles to c", "isotope": "35Cl", "quadrupole_coupling_size_MHz": 3.51, "highest_NQR_line_MHz": 1.76}, "Cl2": {"Vzz_1e21_V_per_m2": 0.95, "asymmetry": 0.14, "Vzz_axis": "at right angles to c", "isotope": "35Cl", "quadrupole_coupling_size_MHz": 1.88, "highest_NQR_line_MHz": 0.942}, "Cl3": {"Vzz_1e21_V_per_m2": 1.94, "asymmetry": 0.06, "Vzz_axis": "at right angles to c", "isotope": "35Cl", "quadrupole_coupling_size_MHz": 3.83, "highest_NQR_line_MHz": 1.92}, "Cl4": {"Vzz_1e21_V_per_m2": -2.88, "asymmetry": 0.22, "Vzz_axis": "at right angles to c (towards a neighbouring Ba)", "isotope": "35Cl", "quadrupole_coupling_size_MHz": 5.69, "highest_NQR_line_MHz": 2.87}}}, "structure": {"cell": {"a": 12.553, "c": 4.801}, "sites": [["Ba", "1a", 0, 0, 0], ["Ba", "3j", 0.4095, 0.116, 0], ["Ba", "3k", 0.1177, 0.7107, 0.5], ["At", "1c", "1/3", "2/3", 0], ["At", "1f", "2/3", "1/3", 0.5], ["Cl", "3j", 0.1196, 0.2769, 0], ["Cl", "3j", 0.4336, 0.3726, 0], ["Cl", "3k", 0.0506, 0.4367, 0.5], ["Cl", "3k", 0.2184, 0.1221, 0.5]], "relaxed_in": "r²SCAN+rVV10", "starting_structure": "a guess, made by putting other elements into another crystal's structure, with its cell estimated from like compounds, by learned potentials and a fit to DFT's volumes"}, "ground_state": {"method": "r²SCAN+rVV10", "program": "dft", "energy_above_hull_meV_per_atom": 0, "magnetic_order": "none"}, "notes_on_the_results": {"notes": ["By Löwdin's projections, Cl1's p orbital along the axis of Vzz holds 1.80 electrons, and the two across it 1.83 each on average; Cl3's p orbital along the axis of Vzz holds 1.82 electrons, and the two across it 1.84 each on average; Cl4's p orbital along the axis of Vzz holds 1.86 electrons, and the two across it 1.83 each on average. These counts move charge from anions to cations, so they compare only between sites with like neighbours, and to about 0.03 electron. In our tests an imbalance of under 0.2 electron followed the gradient poorly."]}, "run_times": {"this_property": ["r²SCAN+rVV10 single point with electric field gradients (21 atoms, 72 k-points): 20 s on 16 vCPUs (Intel Xeon).", "r²SCAN+rVV10 single point (21 atoms, 72 k-points): 27 s on 16 vCPUs (Intel Xeon).", "Together these used 13 vCPU-minutes."]}}